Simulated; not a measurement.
{"formula": "RaF2", "space_group": "Fm-3m", "property": "Bader charges", "method": {"name": "r²SCAN, with Bader's analysis of the density", "program": "our DFT code", "known_error": "In our tests on over 100 crystals, our DFT code's and VASP's mean charges of an element differed by 0.01 e in the median, and by about 0.3 e at most, in perchlorates, where our DFT code's match a calculation with all the electrons."}, "notes": ["A Bader charge is not an oxidation state: in a salt it's usually smaller, and in an alloy it also counts how the atoms share the space.", "Our own script averages the atoms' charges, and gives any maximum of the density on a bond between two like atoms of a non-metal or metalloid to those atoms.", "The values leave out spin–orbit coupling.", "The remaining notes are on the crystal's structure and ground state.", "Nearly all the compounds of Ra from which the hull is built are copies of like elements' compounds, so a missing competing phase is likelier than usual.", "The gap of a halide in r²SCAN is typically 25 to 35% too narrow, by our tests.", "With spin–orbit coupling a gap in r²SCAN is usually too narrow, so it needn't be nearer the real one than the gap without."], "values": {"mean_charges_e": {"Ra": 1.75, "F": -0.88}, "mean_basin_volumes_Å3": {"Ra": 28.3, "F": 17.1}}, "structure": {"cell": {"a": 6.391}, "sites": [["Ra", "4a", 0, 0, 0], ["F", "8c", 0.25, 0.25, 0.25]], "relaxed_in": "r²SCAN", "starting_structure": "a measured one from the Crystallography Open Database"}, "ground_state": {"method": "r²SCAN", "program": "our DFT code", "energy_above_hull_meV_per_atom": 0, "magnetic_order": "none"}, "notes_on_the_results": {"notes": ["The basins leave out 4% of the cell, where the density is under 0.001 electrons per bohr³."]}, "run_times": {"this_property": ["Our DFT code, r²SCAN single point with Bader charges (3 atoms, 8×8×8 k-mesh): 8 s on 4 vCPUs (Intel Xeon)."]}}